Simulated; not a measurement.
{"formula": "Sr3Ir2Sb4", "space_group": "C2/m", "property": "Bader charges", "method": {"name": "r²SCAN+rVV10, with Bader's analysis of the density", "program": "our DFT code", "known_error": "In our tests on over 100 crystals, our DFT code's and VASP's mean charges of an element differed by 0.01 e in the median, and by about 0.3 e at most, in perchlorates, where our DFT code's match a calculation with all the electrons."}, "notes": ["Sites are numbered by element in the order of the structure's list, and are given only where an element's atoms differ by 0.05 e or more.", "A Bader charge is not an oxidation state: in a salt it's usually smaller, and in an alloy it also counts how the atoms share the space.", "Our own script averages the atoms' charges, and gives any maximum of the density on a bond between two like atoms of a non-metal or metalloid to those atoms.", "Electrons between the atoms, as in an electride, count as an atom's unless the density has a maximum there.", "The values leave out spin–orbit coupling."], "values": {"mean_charges_e": {"Sr": 1.37, "Ir": -1.04, "Sb": -0.51}, "charges_of_unlike_sites_e": {"Sb1": -0.21, "Sb2": -0.8}, "mean_basin_volumes_Å3": {"Sr": 19.7, "Ir": 25.3, "Sb": 33.1}}, "structure": {"cell": {"a": 12.063, "b": 4.626, "c": 9.133, "beta": 108.08}, "sites": [["Sr", "2a", 0, 0, 0], ["Sr", "4i", 0.3813, 0, 0.3037], ["Ir", "4i", 0.299, 0, 0.6142], ["Sb", "4i", 0.1006, 0, 0.3907], ["Sb", "4i", 0.2943, 0, 0.904]], "relaxed_in": "r²SCAN+rVV10", "starting_structure": "a calculated one from the Alexandria database"}, "ground_state": {"method": "r²SCAN+rVV10", "program": "our DFT code", "energy_above_hull_meV_per_atom": 118, "magnetic_order": "none"}, "run_times": {"this_property": ["Our DFT code, r²SCAN+rVV10 single point with Bader charges (9 atoms, 450 k-points): 10 s on 16 vCPUs (AMD EPYC)."]}}